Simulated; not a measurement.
{"formula": "LiInCr4O8", "space_group": "F-43m", "property": "magnetic ground state among collinear orders", "method": {"name": "r²SCAN+U (U = 1 eV on Cr)", "program": "dft", "known_error": "On oxides and halides with a U in our tests, it told rightly whether a magnet has a net moment or is an antiferromagnet in 158 of 184, missed measured ordered moments by 0.3 μB on average, and gave an order to 10 of 11 that really have none. Its competing phases and elements may have used any of our builds. Put on one zero, their energies agreed within 0.13 meV per atom in nine of ten, but about one magnetic run in fifty ended in another state."}, "notes": ["The moments are spins alone, and a site's is that within a sphere whose radius is about 0.4 of its atom's shortest bond.", "In our tests on oxides, the gap in r²SCAN with a U missed measured ones by 0.5 eV on average, and was about as often too wide as too narrow."], "caution": "Some of these results are doubtful; see the notes after them.", "values": {"magnetic_order": "antiferromagnetic", "kind_of_order_is_decided_in_this_method": true, "net_moment_μB_per_formula_unit": 0.0, "site_moments_μB": {"Cr": [2.42, -2.42]}, "list_of_orders": [{"order": "the ground state's order (spins opposed in 2/3 of the Cr–Cr pairs at 2.91 Å, 2/3 at 3.06 Å and 1/3 at 5.17 Å)", "energy_meV_per_magnetic_atom": -12.0}, {"order": "spins opposed in 2/3 of the Cr–Cr pairs at 2.91 Å, 2/3 at 3.06 Å and 2/3 at 5.17 Å", "energy_meV_per_magnetic_atom": -10.1}, {"order": "spins opposed in 2/3 of the Cr–Cr pairs at 2.91 Å, none at 3.06 Å and 2/3 at 5.17 Å", "energy_meV_per_magnetic_atom": -9.7}, {"order": "spins opposed in half of the Cr–Cr pairs at 2.91 Å, half at 3.06 Å and half at 5.17 Å", "energy_meV_per_magnetic_atom": -7.7}, {"order": "parallel spins", "energy_meV_per_magnetic_atom": 0}]}, "structure": {"cell": {"a": 8.432}, "sites": [["Li", "4a", 0, 0, 0], ["In", "4c", 0.25, 0.25, 0.25], ["Cr", "16e", 0.6285, 0.6285, 0.6285], ["O", "16e", 0.3896, 0.3896, 0.3896], ["O", "16e", 0.8623, 0.8623, 0.8623]], "relaxed_in": "r²SCAN+U (U = 1 eV on Cr)", "starting_structure": "a calculated one, made by putting other elements into a structure from the Materials Project or the Crystallography Open Database and relaxing it with the learned potential PET-OMat"}, "ground_state": {"method": "r²SCAN+U", "program": "dft", "energy_above_hull_meV_per_atom": 0}, "notes_on_the_results": {"notes": ["By their coarse meshes of k-points, the list's energies can be several meV off.", "Spins are opposed in 2/3 of the Cr–Cr pairs at 2.90 Å and in 2/3 at 3.06 Å.", "This is the lowest state found from nine collinear starts. The list's distances and energies, per Cr, are from rougher runs with fewer k-points, on the structure relaxed from parallel spins. With the two compared states relaxed and with the full k-points, this state lies 15.3 meV per Cr below parallel spins. The list leaves out further states, from −7.0 up.", "In its magnetic order, a distortion strains the crystal by up to 0.5% and shifts atoms by up to 0.02 Å, which is averaged out in the structure that is given."]}}